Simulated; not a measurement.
{"material": "amorphous La₀.₈B₀.₂O₁.₅ on 4H-SiC", "family": "amorphous insulators on GaN and silicon carbide", "design": {"channel": "4H-SiC", "host": "La", "guest": "B", "share": 0.2, "nitrogen": 0}, "what": "one cell of amorphous La₀.₈B₀.₂O₁.₅", "formula": "La32B8O60", "method": "Quenched from the melt with the learned potential PET-MAD, which also gave the vibrations, and relaxed with its cell in r²SCAN (our DFT code). The gap with vibrations is from one snapshot, so its difference from the gap at rest is noisy. A gap is at Γ. It passes over one filled level for every 20 anions, and up to as many empty ones that are spread over fewer than ten atoms. The optical permittivity is from r²SCAN in VASP.", "check_against_measurements": {"summary": "Barriers for holes were compared with 18 photoemission values from three groups, mostly of simple oxides on GaN. A change of insulator within one group's values was 0.63 eV off, against 1.03 eV for predicting no change, but among the metal oxides alone it was hardly better than predicting no change. Barriers for electrons failed the same check (1.6 eV off, no better than no change), and oxynitrides, the interface's own dipole and the other properties are unchecked.", "properties": {"barrier for holes": {"bar": "missed, with an error in a change of 0.63 eV, where 0.5 was allowed and predicting no change gives 1.03", "least_change_taken_as_resolved": "0.65 eV"}}, "failed": {"barrier for electrons": "an error in a change of 1.63 eV, against a bar of 0.50 and 1.60 for predicting no change"}}, "caveats": ["The hybrid's gaps of these glasses can miss those of real films by about 2 eV either way. Silica's is 9.9 eV against a measured 8.9 (Afanas'ev and Stesmans, 2000), and MgO's barriers on GaN are 2.3 eV for holes and 0.1 for electrons, against a measured 1.2 and 2.8 (Supardan and colleagues, 2019)."], "caution": "Some of these results are doubtful; see the notes after them.", "quench_ps": 14.1, "partly_crystallised": false, "density_g_cm3": 5.931, "optical_permittivity_zz": 4.096, "gap_ev": {"r2scan": 4.119, "hse06": 5.143, "dielectric_dependent_pbe0": 5.846, "dielectric_dependent_pbe0_with_vibrations": 5.613}, "cations": {"B": {"anions_around": 3.0, "median_bond_angstrom": 1.383}, "La": {"anions_around": 7.094, "median_bond_angstrom": 2.501}}, "largest_force_left_ev_angstrom": 0.055, "structure_from_learned_potential": {"lattice_angstrom": [[11.593, 0.0, 0.0], [0.0, 11.593, 0.0], [0.0, 0.0, 11.593]], "sites_fractional": [["O", 0.1653, 0.2857, 0.958], ["La", 0.6018, 0.1951, 0.8318], ["La", 0.4706, 0.6171, 0.6241], ["O", 0.4278, 0.3159, 0.8396], ["B", 0.8208, 0.2961, 0.9277], ["O", 0.1491, 0.5068, 0.315], ["La", 0.9783, 0.7952, 0.141], ["B", 0.0108, 0.0481, 0.1858], ["O", 0.7808, 0.3147, 0.8172], ["La", 0.7119, 0.773, 0.4348], ["La", 0.0443, 0.243, 0.7935], ["O", 0.7625, 0.3324, 0.4727], ["O", 0.4778, 0.6134, 0.1035], ["O", 0.0673, 0.5417, 0.8081], ["O", 0.7212, 0.9748, 0.7896], ["La", 0.1645, 0.4393, 0.5265], ["O", 0.7128, 0.5309, 0.0321], ["O", 0.0903, 0.7042, 0.3103], ["La", 0.8926, 0.9866, 0.6617], ["O", 0.7565, 0.2231, 0.9979], ["O", 0.4122, 0.8693, 0.1447], ["La", 0.2801, 0.9631, 0.6231], ["O", 0.2969, 0.9902, 0.025], ["O", 0.0031, 0.9713, 0.2769], ["O", 0.3711, 0.0636, 0.1997], ["O", 0.2417, 0.5058, 0.0524], ["O", 0.4244, 0.1014, 0.4863], ["O", 0.9773, 0.1618, 0.5921], ["O", 0.0696, 0.2613, 0.4384], ["La", 0.0488, 0.855, 0.4379], ["La", 0.7511, 0.437, 0.6403], ["La", 0.3526, 0.211, 0.0248], ["O", 0.6942, 0.5905, 0.2941], ["O", 0.9755, 0.4259, 0.6609], ["O", 0.8295, 0.6004, 0.5176], ["O", 0.5261, 0.6404, 0.4016], ["La", 0.6911, 0.3675, 0.1658], ["O", 0.2746, 0.5485, 0.6484], ["La", 0.8988, 0.5662, 0.9618], ["La", 0.5531, 0.2956, 0.4556], ["O", 0.1772, 0.1286, 0.5474], ["O", 0.5858, 0.7633, 0.9265], ["O", 0.1936, 0.3308, 0.6951], ["La", 0.7217, 0.7467, 0.7778], ["B", 0.3558, 0.9716, 0.1258], ["O", 0.2184, 0.1036, 0.7839], ["La", 0.58, 0.0353, 0.2229], ["La", 0.1323, 0.967, 0.9015], ["B", 0.9114, 0.6747, 0.5634], ["O", 0.5608, 0.4532, 0.5682], ["La", 0.655, 0.7257, 0.1085], ["La", 0.5318, 0.5155, 0.9339], ["O", 0.9918, 0.0007, 0.0754], ["La", 0.1781, 0.7093, 0.7152], ["O", 0.6675, 0.2006, 0.2872], ["O", 0.3272, 0.3263, 0.4672], ["La", 0.2525, 0.4493, 0.8527], ["La", 0.3795, 0.8073, 0.366], ["O", 0.5292, 0.0837, 0.989], ["O", 0.6266, 0.5735, 0.763], ["O", 0.1148, 0.7767, 0.9872], ["O", 0.2846, 0.8559, 0.8076], ["La", 0.9132, 0.5511, 0.3252], ["La", 0.5876, 0.0069, 0.5723], ["O", 0.0886, 0.8909, 0.6463], ["O", 0.5617, 0.9008, 0.3741], ["B", 0.075, 0.1842, 0.5291], ["O", 0.7089, 0.9254, 0.13], ["La", 0.2965, 0.7005, 0.0352], ["B", 0.1718, 0.6212, 0.292], ["La", 0.2586, 0.1556, 0.3569], ["B", 0.5886, 0.5598, 0.3396], ["La", 0.3541, 0.2231, 0.6621], ["La", 0.8628, 0.2003, 0.3821], ["O", 0.4949, 0.3548, 0.0812], ["O", 0.7799, 0.0114, 0.4966], ["O", 0.6049, 0.7911, 0.6192], ["O", 0.4603, 0.0373, 0.732], ["La", 0.0751, 0.3525, 0.1311], ["O", 0.0283, 0.6545, 0.5525], ["O", 0.8815, 0.3657, 0.2442], ["La", 0.8029, 0.0079, 0.9754], ["O", 0.3651, 0.6166, 0.8614], ["O", 0.8645, 0.7541, 0.308], ["O", 0.8351, 0.7652, 0.985], ["O", 0.2285, 0.9339, 0.4071], ["B", 0.9766, 0.5179, 0.7328], ["O", 0.2792, 0.656, 0.2541], ["O", 0.5493, 0.4503, 0.3134], ["O", 0.597, 0.2085, 0.6368], ["O", 0.2625, 0.2876, 0.1943], ["La", 0.3656, 0.4626, 0.2128], ["O", 0.8785, 0.5859, 0.7494], ["O", 0.3269, 0.7707, 0.5615], ["La", 0.4625, 0.9189, 0.8891], ["O", 0.956, 0.0607, 0.8395], ["O", 0.8706, 0.7847, 0.5913], ["O", 0.9764, 0.5781, 0.1353], ["O", 0.0312, 0.1611, 0.2044], ["O", 0.9221, 0.3465, 0.9633]]}, "structure_after_r2scan": {"lattice_angstrom": [[11.367, 0.014, 0.308], [0.014, 11.628, 0.144], [0.308, 0.144, 11.642]], "sites_fractional": [["O", 0.1658, 0.2805, 0.9549], ["La", 0.6178, 0.1787, 0.8264], ["La", 0.4705, 0.6182, 0.6193], ["O", 0.4334, 0.3106, 0.8463], ["B", 0.8246, 0.2944, 0.9251], ["O", 0.1049, 0.5199, 0.311], ["La", 0.9576, 0.8016, 0.1578], ["B", 0.0073, 0.0473, 0.1883], ["O", 0.8003, 0.2967, 0.8097], ["La", 0.7195, 0.7898, 0.4341], ["La", 0.0438, 0.2411, 0.7858], ["O", 0.7729, 0.3649, 0.4562], ["O", 0.4541, 0.6106, 0.1119], ["O", 0.0638, 0.5375, 0.8038], ["O", 0.7196, 0.9734, 0.7798], ["La", 0.1757, 0.4505, 0.5157], ["O", 0.7052, 0.5341, 0.0205], ["O", 0.1546, 0.7234, 0.2593], ["La", 0.8956, 0.9883, 0.6555], ["O", 0.7548, 0.2217, 0.9961], ["O", 0.4152, 0.8624, 0.1452], ["La", 0.2772, 0.9721, 0.6183], ["O", 0.3019, 0.9869, 0.0275], ["O", 0.0164, 0.9688, 0.2781], ["O", 0.3837, 0.0606, 0.1937], ["O", 0.2162, 0.5053, 0.0598], ["O", 0.4275, 0.1225, 0.4961], ["O", 0.9643, 0.1731, 0.5837], ["O", 0.0706, 0.2729, 0.4301], ["La", 0.0637, 0.8437, 0.4332], ["La", 0.747, 0.4263, 0.6437], ["La", 0.3525, 0.21, 0.0254], ["O", 0.6985, 0.6225, 0.2888], ["O", 0.9775, 0.4244, 0.6576], ["O", 0.8169, 0.6062, 0.5324], ["O", 0.5321, 0.6451, 0.4129], ["La", 0.6998, 0.3627, 0.1482], ["O", 0.2743, 0.5541, 0.6485], ["La", 0.9149, 0.5872, 0.9639], ["La", 0.5542, 0.305, 0.4495], ["O", 0.1714, 0.1432, 0.5489], ["O", 0.5736, 0.7492, 0.9197], ["O", 0.2011, 0.3367, 0.6907], ["La", 0.7219, 0.7366, 0.7679], ["B", 0.3644, 0.9676, 0.1252], ["O", 0.2138, 0.1067, 0.7816], ["La", 0.5952, 0.0291, 0.2181], ["La", 0.1297, 0.9673, 0.9086], ["B", 0.9089, 0.6757, 0.5629], ["O", 0.5384, 0.4344, 0.5837], ["La", 0.6445, 0.7178, 0.1001], ["La", 0.5244, 0.5166, 0.9328], ["O", 0.9884, 0.0042, 0.0795], ["La", 0.176, 0.7134, 0.7144], ["O", 0.6703, 0.1987, 0.2885], ["O", 0.3368, 0.3425, 0.4166], ["La", 0.2469, 0.4497, 0.852], ["La", 0.3768, 0.7982, 0.3636], ["O", 0.5716, 0.0464, 0.9914], ["O", 0.6183, 0.566, 0.755], ["O", 0.0898, 0.7651, 0.9815], ["O", 0.2784, 0.8596, 0.8078], ["La", 0.8906, 0.5335, 0.3419], ["La", 0.5897, 0.0121, 0.5695], ["O", 0.0886, 0.8938, 0.6379], ["O", 0.5547, 0.9076, 0.3757], ["B", 0.069, 0.1973, 0.5231], ["O", 0.7377, 0.8962, 0.1586], ["La", 0.2729, 0.6949, 0.0419], ["B", 0.1755, 0.6162, 0.3093], ["La", 0.2654, 0.1568, 0.3571], ["B", 0.5958, 0.5755, 0.3386], ["La", 0.3631, 0.2271, 0.6738], ["La", 0.8627, 0.2043, 0.3795], ["O", 0.4943, 0.3495, 0.0859], ["O", 0.7845, 0.0015, 0.4866], ["O", 0.6029, 0.7993, 0.6191], ["O", 0.4653, 0.0489, 0.74], ["La", 0.0695, 0.3487, 0.1288], ["O", 0.0274, 0.649, 0.5468], ["O", 0.88, 0.3623, 0.2357], ["La", 0.7958, 0.9866, 0.9686], ["O", 0.3509, 0.6189, 0.8668], ["O", 0.9062, 0.7527, 0.3501], ["O", 0.8217, 0.7762, 0.9594], ["O", 0.244, 0.9455, 0.4084], ["B", 0.9717, 0.5104, 0.7338], ["O", 0.2801, 0.6023, 0.3639], ["O", 0.5645, 0.4666, 0.3073], ["O", 0.6299, 0.2063, 0.63], ["O", 0.2567, 0.2807, 0.1875], ["La", 0.3663, 0.451, 0.2258], ["O", 0.8691, 0.5715, 0.758], ["O", 0.3246, 0.7799, 0.5651], ["La", 0.4621, 0.9088, 0.8831], ["O", 0.9544, 0.0541, 0.8367], ["O", 0.8747, 0.7852, 0.598], ["O", 0.9215, 0.6059, 0.1509], ["O", 0.0116, 0.1614, 0.2088], ["O", 0.9147, 0.3582, 0.9644]]}, "notes_on_the_results": {"known_limit": "Against 12 measured cases on GaN and SiC, ten of this method's conduction edges were within about 0.8 eV, as often high as low. MgO's was about 3 eV too low, and that of an oxide of Al and Ti 1.5 eV too high. So a change in the barrier for electrons between insulators was no better than predicting none. "}, "run_times": ["r²SCAN and HSE06 on the channel's crystal in our DFT code (8 atoms): 8 s on 16 vCPUs (Intel Xeon).", "melt, quench and vibrations of the glass with PET-MAD, 6 runs (100 atoms): 1,336 to 2,156 s each on 4 vCPUs (AMD EPYC).", "r²SCAN relaxation of the glass in our DFT code, 6 runs (100 atoms): 276 to 1,097 s each on 16 vCPUs (AMD EPYC, Intel Xeon).", "levels of the glass in our DFT code, once with HSE06 and twice with dielectric-dependent PBE0, 6 runs (100 atoms): 235 to 538 s each on 16 vCPUs (AMD EPYC, Intel Xeon).", "melt and quench of the insulator on the channel with PET-MAD, 10 runs (270 atoms): 1,146 to 1,769 s each on 16 vCPUs (AMD EPYC).", "r²SCAN relaxation of the stack in our DFT code, 10 runs (366 atoms): 271 to 1,052 s each on 16 vCPUs (AMD EPYC, Intel Xeon)."]}